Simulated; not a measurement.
{"formula": "GdCd4O(BO3)3", "space_group": "Cm", "property": "the band gap in LAK, TASK, mTASK or HLE17, semilocal stand-ins for a hybrid", "method": {"name": "a meta-GGA made for gaps, starting from the crystal as relaxed in r²SCAN", "program": "VASP 6.6.1", "settings": {"functional": "LAK"}, "run_in": "LAK", "in_general": "Each meta-GGA is self-consistent on the ground state's structure and magnetic order, without spin–orbit coupling. Against measured gaps, our mean signed errors for s–p semiconductors and for insulators over 4.5 eV were: TASK +0.1 and −0.5 eV, mTASK +0.4 and +0.5, LAK −0.2 and −2.4, HLE17 −0.3 and −1.7, and r²SCAN −0.6 and −2.5. All were low for oxides with empty d shells, and TASK averaged −0.7 in oxides and fluorides. VASP gives the levels, and our own scripts find the band edges. Any check in GPAW calls Libxc through a wrapper of our own for LAK and HLE17, and makes some of its PAW files afresh.", "caveats": ["In an insulator, potentials of this kind put the f levels of Gd too near the Fermi level. So a real gap that involves them usually comes out too small, and is often missing where the shell holds electrons."]}, "notes": ["In an insulator, potentials of this kind put the f levels of Gd too near the Fermi level. So a real gap that involves them usually comes out too small, and is often missing where the shell holds electrons."], "structure": {"cell": {"a": 7.934, "b": 15.711, "c": 3.528, "beta": 100.12}, "sites": [["Gd", "2a", 0.0018, 0, -0.0058], ["Cd", "4b", 0.1435, 0.3874, 0.336], ["Cd", "4b", 0.2677, 0.1842, 0.6394], ["B", "2a", 0.3752, 0, 0.7082], ["B", "4b", 0.4579, 0.3036, 0.091], ["O", "2a", 0.2011, 0, 0.5849], ["O", "2a", 0.8224, 0, 0.4209], ["O", "4b", 0.0968, 0.1435, 0.0736], ["O", "4b", 0.298, 0.3255, 0.8963], ["O", "4b", 0.4614, 0.0764, 0.7691], ["O", "4b", 0.4797, 0.232, 0.3158]], "relaxed_in": "r²SCAN", "starting_structure": "a measured one from the Crystallography Open Database"}, "values": {"band_gap_in_LAK_in_eV": 2.82, "excess_of_the_least_direct_gap_over_the_band_gap_in_LAK_in_eV": 0.1}, "notes_on_the_results": {"notes": ["Band gap in LAK, by VASP, on the structure and in the magnetic order that r²SCAN gave: 2.82 eV, indirect. The least direct gap is 2.91 eV. That is in the zone of the magnetic cell, which is twice as large as the crystal's primitive cell and folds its bands.", "Band gap in r²SCAN itself, by our DFT code in the ground state: 2.63 eV, indirect.", "Moments within atomic spheres in LAK: Gd 6.89 μB (r²SCAN has 6.84)."]}, "run_times": {"this_calculation": ["VASP, LAK ground state and band-edge search, including its r²SCAN start (36 atoms, 24 k-points, spin-polarised): 63 min on 16 vCPUs (AMD EPYC)."]}}